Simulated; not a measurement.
{"kind": "a ferroelectric domain wall's energy and its barrier to moving", "material": "HfO₂", "phase": "the polar orthorhombic phase (Pca2₁), with its long axis a, its polar and spacer layers of oxygen stacked along b, and its polar axis c. Its non-polar parent is taken as the cubic fluorite", "condition": "on its own relaxed lattice", "wall": "180° wall on (110), a twin that exchanges a and b, by the operation (b,−a,−c)", "domains": "B is A under the operation (b,−a,−c) about a cation's site of the cubic fluorite. The tetragonal pattern is the oxygen columns' alternating shift along a.", "route": "As the wall moves, each oxygen stays within its own tetrahedron of cations.", "method": "Plane-wave PAW DFT at 0 K, with no applied field and no zero-point energy, in our DFT code, whose builds are named with the runs below. The main method is r²SCAN+rVV10, on whose forces the structures were relaxed. The periodic cell has 180 sites and two walls, and is 54 Å long. Its first two vectors are the single domain's, and its third was free. The two domains were joined at a plane and relaxed, from 1 start. The learned potential PET-MAD then relaxed 15 shaken or shifted copies of one wall, and found no other low form that passed our tests. The step is a climbing elastic band of 9 images, on which one wall moves by 3.62 Å to its next like place, everywhere at once. PET-MAD relaxed 4 starting paths, and DFT 2 of them, with steps that the potential proposed. For those starts and steps, a rough term for long-range electric fields was added to the potential. All that was done again in r²SCAN and PBEsol, each from its own relaxed crystal. The values in LDA and HSE06 are single points on the main method's structures, stretched to each one's own lattice, which tend to agree better than separate relaxations would. Our DFT code's energies are on a 4×3×1 k-mesh through Γ, where the relaxations had it shifted, at a cutoff of 540 eV (510 in HSE06). Its search for lower electronic states was on for each of those points, which were closed shells, without spin. A real wall moves far more easily, by small nuclei and with the help of heat.", "numerical_checks": "In a few early wurtzites and PbTiO₃, VASP's wall energies and barriers on the same structures lay within 3% of these. In 19 walls a search three times as wide changed no energy by over 0.1%, and lowered no barrier by over 3.4 mJ/m² (7%). In short cells of 17 wurtzites and PbTiO₃ the RPA's wall energies lay 3 to 14% over r²SCAN's, and its barriers within 9%. In AgI, CuI and CuBr its energies were 25 to 290% higher, and its barriers up to 41%. In nine fluorites its energies lay within 3%, but for the Pbca wall's, which were about 10 mJ/m² (35 to 71%) lower, and its barriers were up to 54% higher. In longer cells GaN's values moved by under 1%, and the energy and barrier of PbTiO₃'s 90° wall by 1.5 and 11%.", "series": ["Domain walls in HfO₂, on its own relaxed lattice, changing the wall", "The 180° wall on (110), a twin that exchanges a and b, by the operation (b,−a,−c), moving so that each oxygen stays within its own tetrahedron of cations, in crystals of the fluorite family on their own lattices, changing the crystal"], "lab_check": "No measured wall energy, barrier or binding energy was found for HfO₂ or ZrO₂, so these values are unchecked. Of the first twelve 180° walls calculated in Hf₀.₅Zr₀.₅O₂, the main method's lowest is the one that is locally Pbca, which is the one that has been imaged (PMC8814215). That is a weak test, since earlier calculations agree. A preprint's line scans find more La at two of HfO₂'s walls than in the domains (arXiv:2603.15041), and our mark, set beforehand, was that La paired with a vacancy binds by over 0.05 eV at more than half of the walls. It does so at four of the six that were calculated, one of them by only 0.07 eV, and the other two give no binding, since the vacancy hops. That too is weak, as it tests only a sign, and our rule for telling a hop was settled after those runs.", "doubts": ["In r²SCAN: The cell's two walls aren't alike, so the energy rests on their mean, while the step is one's.", "Some of these results are doubtful; see the notes after them."], "wall_energy_mJ_per_m2": {"r²SCAN+rVV10": 572.3, "r²SCAN": 539.4, "PBEsol": 523.5, "LDA": 569.5, "HSE06": 516.0}, "barrier_to_one_step_mJ_per_m2": {"r²SCAN+rVV10": 132.1, "r²SCAN": 130.3, "PBEsol": 126.3, "LDA": 125.6, "HSE06": 118.9}, "agreement": "The methods agree on the sign of the wall's energy, and span 10% of the largest value. The methods agree on the sign of the barrier, and span 10% of the largest value.", "frame": "The wall lies in the xy plane, with the domain A above it and B below, and a step moves it upwards, so that B grows. From the non-polar parent, A's cations are shifted against its anions towards +x, and B's towards −x, and at a 90° wall both towards +z as well. A row is a line of atoms along x.", "in_r²SCAN+rVV10": {"single_domain": {"lattice_Å": {"a": 5.231, "b": 5.018, "c": 5.043}, "change_of_polarisation_as_the_wall_passes_by_Berry_phases_µC_per_cm2": 108.0}, "expansion_across_the_wall_pm": 7, "offset_of_A's_cation_lattice_from_B's_along_x_and_y_pm": [-14, 0], "rows_across_the_wall": {"columns": "element, height above the wall (Å), shift along x (Å) from the middle of its four cations in the cubic parent", "rows": ["O -7.2 0.009", "O -7.2 0.567", "O -5.4 0.006", "O -5.4 0.545", "O -3.6 0.008", "O -3.6 0.516", "O -1.8 0.120", "O -1.8 0.502", "O 0.0 0.016", "O 0.0 -0.016", "O 1.8 -0.119", "O 1.8 -0.502", "O 3.6 -0.517", "O 3.6 -0.008", "O 5.4 -0.006", "O 5.4 -0.545", "O 7.2 -0.567", "O 7.2 -0.008"]}, "bonds_and_charges": {"about": "An ion's neighbours are the counter-ions within 1.27 times the mean of its three shortest bonds.", "in_a_domain": {"Hf": {"ions_by_number_of_neighbours": {"7": 4}, "shortest_mean_longest_bond_Å": [2.029, 2.143, 2.226], "least_and_most_Bader_charge": [2.73, 2.73]}, "O": {"least_and_most_Bader_charge": [-1.37, -1.36]}}, "within_2.9_Å_of_the_wall": {"Hf": {"ions_by_number_of_neighbours": {"7": 6}, "shortest_mean_longest_bond_Å": [2.047, 2.149, 2.365], "least_and_most_Bader_charge": [2.73, 2.74]}, "O": {"least_and_most_Bader_charge": [-1.4, -1.33]}}, "the_same_at_the_top_of_the_step": {"Hf": {"ions_by_number_of_neighbours": {"7": 3, "8": 3}, "shortest_mean_longest_bond_Å": [2.001, 2.193, 2.604], "least_and_most_Bader_charge": [2.72, 2.77]}, "O": {"least_and_most_Bader_charge": [-1.38, -1.36]}}}, "step": {"wall's_area_in_the_cell_Å2": 36.6, "images'_energies_meV": [0, 14, 72, 188, 281, 301, 251, 201, 67, 12, 0], "share_of_the_step's_dipole_by_formal_charges": [0.0, 0.02, 0.07, 0.16, 0.27, 0.38, 0.63, 0.81, 0.93, 0.98, 1.0], "furthest_move": "O, by 1.30 Å", "field_that_would_tilt_every_image_below_the_start_to_first_order_MV_per_cm": 13.0}}, "in_r²SCAN": {"lattice_Å": {"a": 5.246, "b": 5.03, "c": 5.059}, "change_of_polarisation_as_the_wall_passes_by_Berry_phases_µC_per_cm2": 104.2}, "in_PBEsol": {"lattice_Å": {"a": 5.228, "b": 5.018, "c": 5.042}, "change_of_polarisation_as_the_wall_passes_by_Berry_phases_µC_per_cm2": 108.7}, "band_edges": {"about": "On the k-mesh, with the potentials lined up in the middles of the domains.", "r²SCAN+rVV10": {"gap_of_a_single_domain_eV": 4.994, "gap_of_the_cell_with_walls_eV": 4.881, "shifts_of_its_valence_and_conduction_edges_eV": [0.03, -0.08]}, "HSE06": {"gap_of_a_single_domain_eV": 6.129, "gap_of_the_cell_with_walls_eV": 6.023, "shifts_of_its_valence_and_conduction_edges_eV": [0.03, -0.08]}}, "structure_in_r²SCAN+rVV10": {"about": "The atoms within 5.5 Å of the plane where the domains were joined, in Å.", "cell": [[5.043, 0.0, 0.0], [0.0, 7.249, 0.0], [-0.403, 3.78, 54.465]], "atoms": ["Hf 2.564 -0.257 -5.389", "Hf 2.582 3.476 -5.267", "O 1.848 1.547 -4.791", "Hf 0.063 1.836 -3.650", "Hf 0.055 -1.897 -3.819", "O 1.303 3.677 -3.551", "O 3.830 3.516 -3.400", "O 1.851 -0.817 -3.494", "O 4.339 0.063 -4.231", "Hf 2.491 3.215 -1.786", "Hf 2.587 -0.256 -1.653", "O 1.386 1.475 -2.077", "O 3.879 1.503 -1.739", "O 1.803 -2.109 -1.267", "O 4.345 -1.487 -2.006", "Hf 0.114 -2.073 -0.112", "Hf -0.133 1.551 0.119", "O 1.269 -0.020 0.100", "O 3.836 -0.494 0.144", "O 1.189 3.130 -0.137", "O 3.756 3.604 -0.093", "Hf 2.534 -0.409 1.793", "Hf 2.438 3.369 1.660", "O 1.146 5.128 1.746", "O 3.639 5.100 2.084", "O 0.679 2.138 2.013", "O 3.221 1.516 1.275", "Hf -0.074 1.729 3.826", "Hf -0.082 5.462 3.657", "O 0.685 3.688 4.238", "O 3.173 2.808 3.501", "O 1.194 -0.107 3.407", "O 3.721 0.054 3.559", "Hf 2.460 3.370 5.396", "Hf 2.442 -0.146 5.274", "O 3.176 5.173 4.798"]}, "notes_on_the_results": {"doubts": ["In r²SCAN+rVV10: The cell's two walls aren't alike, so the energy rests on their mean, while the step is one's.", "In PBEsol: The cell's two walls aren't alike, so the energy rests on their mean, while the step is one's."]}, "run_times": ["r²SCAN+rVV10 relaxation of the unit cell in our DFT code, with starts or steps proposed by the learned potential PET-MAD, and its Berry phases (12 atoms): 73 s on 8 vCPUs (AMD EPYC).", "r²SCAN+rVV10 relaxations and elastic bands of a clean wall in our DFT code, with starts or steps proposed by the learned potential PET-MAD and a rough term for long-range fields (180 atoms): 14,503 s on 16 vCPUs (AMD EPYC).", "r²SCAN+rVV10 single points in our DFT code, with a search for lower electronic states (180 atoms): 1,923 s on 16 vCPUs (AMD EPYC).", "LDA relaxation of the unit cell in our DFT code, with starts or steps proposed by the learned potential PET-MAD, and its Berry phases (12 atoms): 55 s on 8 vCPUs (AMD EPYC).", "LDA single points in our DFT code, with a search for lower electronic states (180 atoms): 609 s on 16 vCPUs (AMD EPYC).", "HSE06 relaxation of the unit cell in our DFT code, with starts or steps proposed by the learned potential PET-MAD (12 atoms): 63 s on 8 vCPUs (AMD EPYC).", "HSE06 single points in our DFT code, with a search for lower electronic states (180 atoms): 242 s on one H200.", "r²SCAN relaxation of the unit cell in our DFT code, with starts or steps proposed by the learned potential PET-MAD, and its Berry phases (12 atoms): 61 s on 8 vCPUs (AMD EPYC).", "r²SCAN relaxations and elastic bands of a clean wall in our DFT code, with starts or steps proposed by the learned potential PET-MAD and a rough term for long-range fields (180 atoms): 16,010 s on 16 vCPUs (AMD EPYC).", "r²SCAN single points in our DFT code, with a search for lower electronic states (180 atoms): 1,830 s on 16 vCPUs (AMD EPYC).", "PBEsol relaxation of the unit cell in our DFT code, with starts or steps proposed by the learned potential PET-MAD, and its Berry phases (12 atoms): 63 s on 8 vCPUs (AMD EPYC).", "PBEsol relaxations and elastic bands of a clean wall in our DFT code, with starts or steps proposed by the learned potential PET-MAD and a rough term for long-range fields (180 atoms): 9,684 s on 16 vCPUs (AMD EPYC).", "PBEsol single points in our DFT code, with a search for lower electronic states (180 atoms): 558 s on 16 vCPUs (AMD EPYC)."]}